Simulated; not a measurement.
{"formula": "Ca2InSnN", "space_group": "P4/mmm", "property": "Mössbauer parameters", "of": {"nucleus": "119Sn"}, "method": {"name": "r²SCAN", "program": "dft", "known_error": "In our tests its isomer shifts missed 27 measured ones by 0.12 mm/s on average, and its splittings were typically a quarter off, and too large for tin(II)."}, "notes": ["The parameters are for atoms at rest. Velocities are for the γ ray of 23.87 keV. The splitting has the sign of eQVzz, for the excited level's tabulated quadrupole moment Q of −132 mb (Stone, IAEA, INDC(NDS)-0833, 2021).", "The isomer shift is against CaSnO₃ or SnO₂, from the density at the nucleus by a straight line that is fitted to the measured shifts of 27 sites. How well it ranks similar crystals hasn't been tested.", "Spin–orbit coupling is left out, which can move the gradients at and beside In and Sn. In our tests it moved some heavy elements' by next to nothing, and Bi's in Bi₂Se₃ by over half."], "values": {"sites": {"Sn": {"isomer_shift_mm_per_s": 2.03, "quadrupole_splitting_mm_per_s": 1.71, "Vzz_1e21_V_per_m2": -20.6, "asymmetry": 0, "Vzz_axis": "along c"}}}, "structure": {"cell": {"a": 4.824, "c": 4.672}, "sites": [["Ca", "2e", 0, 0.5, 0.5], ["In", "1a", 0, 0, 0], ["Sn", "1c", 0.5, 0.5, 0], ["N", "1b", 0, 0, 0.5]], "relaxed_in": "r²SCAN", "starting_structure": "a calculated one from the Alexandria database"}, "ground_state": {"method": "r²SCAN", "program": "dft", "energy_above_hull_meV_per_atom": 86, "magnetic_order": "none"}, "notes_on_the_results": {"notes": ["By Löwdin's projections, Sn's valence shell holds 1.43 s and 3.12 p electrons, of which the p orbital along the axis of Vzz holds 1.23 electrons, and the two across it 0.95 each on average. These counts move charge from anions to cations, so they compare only between sites with like neighbours, and to about 0.03 electron. In our tests such counts followed large changes of a gradient, but not always those of about 10%. In a few test crystals an s electron was worth about +3.6 mm/s of shift, and a p electron −0.4."]}, "run_times": {"this_property": ["r²SCAN single point with electric field gradients, 2 runs (5 atoms): 18 s (1,694 k-points) and 41 s (3,456 k-points) on 4 vCPUs (Intel Xeon).", "r²SCAN single point (5 atoms, 800 k-points): 17 s on 4 vCPUs (Intel Xeon).", "Together these used 5.1 vCPU-minutes."]}}